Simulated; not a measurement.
{"stack_from_the_bottom_up": "Mo(110) | about 7.5 N atoms per nm² | Mo(110)", "subject": "The electrical resistance and the adhesion of a join that holds foreign atoms, such as an etch, a precursor or the air leaves, as at the floor of a via in a chip's wiring.", "series": ["Conductors on both sides of about 7.5 N atoms per nm² (what changes is the conductor)", "Mo(110) | about 7.5 N atoms per nm² | another conductor (what changes is that conductor, and with it the match of the lattices)", "N between two crystals of Mo(110) (what changes is its amount)", "About 7.5 foreign atoms per nm² between two crystals of Mo(110) (what changes is their element)"], "method": {"structure": "Plane-wave PAW r²SCAN in our DFT code, at 0 K, with a smooth cutoff centred on 510 eV and no spin–orbit coupling. The slab has 84 atoms and 56 Å², with vacuum beyond it and a dipole correction. Its crystals share one plane lattice, at which each bulk was relaxed along the normal. Each lead's outer planes keep that bulk's spacing, and the upper ones move as one block. The rest was relaxed with 14 k-points in the plane and 0.2 eV of Gaussian smearing, without spin.", "search": "The learned potentials PET-MAD-XS and PET-MAD proposed forms, in 720 relaxations and short anneals. Those varied each crystal's translation and twin, the foreign atoms' places, and the number of each lead's atoms at its face (by whole formula units), which come from or go to its bulk. 4 of 4 independent searches ended within 0.01 J/m² of PET-MAD's lowest. r²SCAN relaxed 12 forms, and the lowest that kept both leads' crystals whole is given. The faces, their orientation and the repeat were chosen, and the foreign atoms were kept at the join and from forming a gas's molecules, so their loss wasn't tried.", "resistance": "Landauer transmission at zero bias between two semi-infinite perfect crystals, from plane-wave PAW DFT in our DFT code, in r²SCAN, PBEsol and LAK (the meta-GGA of Lebeda, Aschebrock and Kümmel), all on one structure. The junction's potential comes from a slab of 164 atoms, with about 15 Å or more of each crystal, k-points that span 38 Å or more, a Gaussian smearing of 0.1 eV and no search for lower electronic states. Each crystal's potential comes from a bulk run of its own. The plane waves fade out smoothly around 510 eV in r²SCAN, 480 eV in PBEsol and 570 eV in LAK. The conductance per area, G, is averaged over the electrons' energies at 300 K, with the atoms at rest, and is summed over 100 inequivalent k-points in r²SCAN, on a fixed mesh of 14×14. With G₁ and G₂ the perfect crystals' ballistic conductances, the specific resistance is 1/G − (1/G₁ + 1/G₂)/2, a formula that takes the arriving electrons' directions to be randomised. 1 fΩ m² is 10⁻¹⁵ Ω m².", "adhesion": "The work of separation is the least that was found for a cut at the join, with the foreign atoms free to take any place on either face, so a fast crack may need more. The leads' atoms only relax after each such move, though that can rebuild a face. None comes from or goes to the bulk on parting, so the faces keep any vacancies of the join. The potentials relaxed 695 partings, and r²SCAN their best 6. Those came from two independent searches, whose works agreed within 0.01 J/m². They tried other places for the foreign atoms only in cuts that ran among them or within about a plane of the nearest, though then from any depth, and only relaxed the other cuts. Each half keeps the stack's plane lattice, and was shaken and relaxed by r²SCAN, with no other search for reconstructions. The energies are single points with 32 k-points and 0.15 eV of smearing, extrapolated to none, each with a search for lower electronic states, which tries other magnetic orders in r²SCAN only. PBEsol and RPBE use r²SCAN's structures, scaled evenly to their own mean volume of the two leads."}, "checks_and_errors": {"resistance": "This method missed its lab check. On sharp joins of 27 pairs of elemental metals, the main method differed from the resistances measured in cold, mostly sputtered multilayers by a factor of 1.8 on average, with 16 too high, and several off by over threefold. A magnet counted by a quarter of the sum of its two spins' resistances. Without the 4 pairs that mix most in those samples the mean factor was 1.6. Where two pairs' measurements differ by over 75%, it ordered them rightly 83% of the time. Through a layer of h-BN it was many orders of magnitude under the one measurement, whose transferred sheet may not have been in clean contact. We found no usable measurement for a conducting liner, a residue or a compound's join. As a second code, SIESTA with TBtrans repeated 88 of our smaller junctions in PBEsol, on the same structures and by the same formula. Of those, 53 had a liner or residue, and 81 were drawn at random. It gave no result on 2 more. It hadn't finished 2 more. Our DFT code's whole resistance differed from SIESTA's by a median 1.9%, and by at most 17%.", "adhesion": "Works of adhesion missed our lab check, on 12 similar pairs, nearly all with Cu. Clean cells at 0 K differed from the measurements, most of which were made hot, by 99% of their size on average (10 too high).", "our_tests_of_these_stacks": "In 12 stacks, longer leads with refined k-points moved the resistance by under 4%, but by 9% through graphene. In eight, denser k-points moved the work by under 1%. The structure is far less sure. Nearly tied forms have differed twofold in resistance. In ten such joins a repeat of 1.6 to 2 times the area, with nearly the same amount, changed the resistance by a median 11% and by up to 33%. It changed the work by a median 11% and by up to 43%, except that the weakest join's doubled. Those changes include any misses of the searches. In 12 drawn at random, a search of twice the effort from another seed ended over 0.01 J/m² lower twice and higher twice, by up to 0.09 J/m² (about 4% of a typical work). ", "limits": "A join with foreign atoms is in the lowest form that was found with the conductors' faces free to rearrange, and not as a process would leave it. Leads of one conductor are aligned or twinned, so their clean join has no ordinary grain boundary and little or no resistance, whereas two conductors' has its own. The repeat is too small for wide islands. Semilocal functionals can make an oxide or a halide conduct too well."}, "layers_in_r²SCAN": {"lower Mo": {"crystal": "bcc", "surface_cells": 8, "principal_strains_in_the_plane_percent": [0.0, 0.0], "strain_along_the_normal_percent": 0.0}, "N": {"atoms": {"N": 4}, "atoms_per_nm2": 7.1, "range_of_their_heights_A": 0.04}, "upper Mo": {"crystal": "bcc", "surface_cells": 8, "principal_strains_in_the_plane_percent": [0.0, 0.0], "strain_along_the_normal_percent": 0.0, "least_angle_between_its_closest_rows_and_those_of_the_crystal_below_deg": 0}, "the_conductor's_atoms_at_the_join_beyond_two_perfect_faces": 0}, "resistance": {"by_method": {"r²SCAN": {"conductance_per_fOhm_m2": 0.5737, "perfect_crystal's_ballistic_conductance_per_fOhm_m2": 1.16, "percent_of_channels_reflected": 50.4, "change_in_the_resistance_on_every_other_k_point_percent": 2.4}, "PBEsol": {"conductance_per_fOhm_m2": 0.6016, "perfect_crystal's_ballistic_conductance_per_fOhm_m2": 1.19, "percent_of_channels_reflected": 49.6, "change_in_the_resistance_on_every_other_k_point_percent": 2.6}, "LAK": {"conductance_per_fOhm_m2": 0.5446, "perfect_crystal's_ballistic_conductance_per_fOhm_m2": 1.12, "percent_of_channels_reflected": 51.2, "change_in_the_resistance_on_every_other_k_point_percent": 1.8}}, "range_across_methods_as_percent_of_their_mean": 13.2, "what_it_adds_to_a_via_of_10_by_10_nm_in_r²SCAN_ohm": 8.79}, "adhesion": {"the weakest cut": {"work_of_separation_J_m2": {"r²SCAN": 4.11, "PBEsol": 4.41, "RPBE": 3.3}, "N_atoms_on_each_half": {"lower": 2, "upper": 2}, "outer_layers_of_each_relaxed_half_ending_at_its_face": {"lower": "8 Mo / 8 Mo / 2 N", "upper": "8 Mo / 8 Mo / 2 N"}, "work_functions_of_the_parted_faces_in_r²SCAN_eV": {"lower half": 4.76, "upper half": 4.76}}}, "the_last_work_in_two_codes_by_r²SCAN_on_the_relaxation's_k_points_J_m2": {"VASP": 4.12, "our DFT code": 4.12}, "other_low_forms": [{"r²SCAN_energy_over_the_given_form_J_m2": 0.029, "r²SCAN_specific_resistance_fOhm_m2": 0.877}, {"r²SCAN_energy_over_the_given_form_J_m2": 0.043, "r²SCAN_specific_resistance_fOhm_m2": 0.996}], "with_copper_for_comparison": {"Cu(111) | about 7.5 N atoms per nm² | Cu(111)": {"specific_resistance_fOhm_m2": {"r²SCAN": 1.45, "PBEsol": 1.42, "LAK": 1.49}, "work_of_separation_J_m2": {"r²SCAN": 2.31, "PBEsol": 2.48, "RPBE": 1.54}, "notes": ["On parting, 9 Cu of the leads moved by over 1 Å (up to 2.1), and the work includes whatever that rebuilding gains."]}}, "bonds_and_charges_in_r²SCAN": {"N": {"its_atoms": {"N": {"atoms": 4, "mean_bader_charge_e": -1.51}}, "their_neighbours": {"N-N": {"shortest_A": 2.73}, "N-Mo": {"shortest_A": 2.05, "within_2.59_A": {"for_each_atom": 6.0, "mean_A": 2.12}}}, "the_leads'_atoms_that_it_touches_beyond_that_range": {"Mo": {"atoms": 14, "mean_bader_charge_e": 0.39}}}, "the leads' deeper relaxed planes": {"lower Mo": {"Mo": {"atoms": 16, "mean_bader_charge_e": 0.03}}, "upper Mo": {"Mo": {"atoms": 16, "mean_bader_charge_e": 0.02}}}, "net_bader_charge_e_per_nm2": {"N": -10.8}}, "notes": ["From the bottom up, the repeat's layers of atoms around the N are 8 Mo / 8 Mo / 4 N / 8 Mo / 8 Mo, with 2.2, 1.3, 1.3 and 2.2 Å between their mean heights. The plane there that the fewest bonds between the leads' atoms cross has 44% as many as in the lower crystal, counting a bond as fading from 2.81 to 3.14 Å."], "structure": {"about": "The relaxed slab. Its first 16 atoms and its next 16 are perfect crystal, which the lower and the upper lead continue.", "cell_A": [[7.7178, 0.0, 0.0], [2.5726, 7.2764, 0.0], [0.0, 0.0, 34.0]], "atoms_A": [["Mo", 5.145, 3.638, 8.728], ["Mo", 5.145, 6.367, 8.728], ["Mo", 2.573, 1.819, 8.728], ["Mo", 2.573, 4.548, 8.728], ["Mo", 0.0, 0.0, 8.728], ["Mo", 7.718, 2.729, 8.728], ["Mo", 7.718, 5.457, 8.728], ["Mo", 5.145, 0.91, 8.728], ["Mo", 6.432, 4.548, 6.5], ["Mo", 3.859, 0.0, 6.5], ["Mo", 3.859, 2.729, 6.5], ["Mo", 3.859, 5.457, 6.5], ["Mo", 1.286, 0.91, 6.5], ["Mo", 1.286, 3.638, 6.5], ["Mo", 9.004, 6.367, 6.5], ["Mo", 6.432, 1.819, 6.5], ["Mo", 6.855, 3.948, 24.703], ["Mo", 6.855, 6.677, 24.703], ["Mo", 4.283, 2.129, 24.703], ["Mo", 4.283, 4.858, 24.703], ["Mo", 1.71, 0.31, 24.703], ["Mo", 1.71, 3.039, 24.703], ["Mo", 9.428, 5.767, 24.703], ["Mo", 6.855, 1.22, 24.703], ["Mo", 5.569, 3.039, 26.931], ["Mo", 5.569, 5.767, 26.931], ["Mo", 2.996, 1.22, 26.931], ["Mo", 2.996, 3.948, 26.931], ["Mo", 2.996, 6.677, 26.931], ["Mo", 8.142, 2.129, 26.931], ["Mo", 8.142, 4.858, 26.931], ["Mo", 5.569, 0.31, 26.931], ["Mo", 1.27, 0.957, 15.361], ["Mo", 1.316, 3.726, 15.343], ["Mo", 9.007, 6.431, 15.342], ["Mo", 6.39, 1.845, 15.312], ["Mo", 6.515, 4.415, 15.504], ["Mo", 6.443, 7.097, 15.523], ["Mo", 3.89, 2.566, 15.516], ["Mo", 3.981, 5.313, 15.574], ["Mo", 2.591, 1.799, 13.196], ["Mo", 2.598, 4.535, 13.195], ["Mo", 2.59, 7.251, 13.174], ["Mo", 7.717, 2.73, 13.15], ["Mo", 7.71, 5.453, 13.172], ["Mo", 5.127, 0.9, 13.17], ["Mo", 5.137, 3.634, 13.205], ["Mo", 5.158, 6.342, 13.239], ["Mo", 3.862, 2.732, 10.96], ["Mo", 3.869, 5.453, 10.958], ["Mo", 1.293, 0.905, 10.95], ["Mo", 1.291, 3.637, 10.946], ["Mo", 9.004, 6.362, 10.958], ["Mo", 6.43, 1.821, 10.954], ["Mo", 6.423, 4.554, 10.957], ["Mo", 3.857, 0.001, 10.952], ["Mo", 3.013, 6.629, 18.07], ["Mo", 8.02, 2.273, 17.857], ["Mo", 8.111, 5.019, 17.915], ["Mo", 5.558, 0.488, 17.908], ["Mo", 5.486, 3.171, 17.927], ["Mo", 5.611, 5.741, 18.119], ["Mo", 2.994, 1.155, 18.089], ["Mo", 2.967, 3.86, 18.088], ["Mo", 9.41, 5.787, 20.235], ["Mo", 6.843, 1.244, 20.192], ["Mo", 6.864, 3.952, 20.226], ["Mo", 6.874, 6.686, 20.261], ["Mo", 4.291, 2.133, 20.259], ["Mo", 4.284, 4.856, 20.281], ["Mo", 1.693, 0.335, 20.257], ["Mo", 1.685, 3.051, 20.236], ["Mo", 8.139, 4.854, 22.471], ["Mo", 5.571, 0.309, 22.48], ["Mo", 5.578, 3.032, 22.474], ["Mo", 5.571, 5.765, 22.477], ["Mo", 2.996, 1.224, 22.474], ["Mo", 2.992, 3.949, 22.485], ["Mo", 2.99, 6.681, 22.481], ["Mo", 8.132, 2.133, 22.474], ["N", 2.168, 5.169, 16.711], ["N", 7.295, 0.64, 16.696], ["N", 4.706, 6.946, 16.735], ["N", 2.116, 2.417, 16.72]]}, "run_times": ["r²SCAN relaxation of a bulk crystal, in our DFT code (1 atoms): 5 s on 8 vCPUs (AMD EPYC).", "r²SCAN relaxation of the bulk crystals on their common plane lattice, in our DFT code (1 atoms): 7 s on 8 vCPUs (AMD EPYC).", "search for the stack's forms with the learned potentials PET-MAD-XS and PET-MAD, 4 runs (84 atoms): 630 to 800 s each on 16 vCPUs (AMD EPYC, Intel Xeon).", "r²SCAN relaxation of the stack, in our DFT code, 12 runs (83 to 84 atoms): 20 to 27 s each on one H200.", "r²SCAN single point of a strained bulk crystal, in our DFT code (1 atoms): 11 s on 16 vCPUs (AMD EPYC).", "r²SCAN single point, in our DFT code, 5 runs (42 to 84 atoms): 24 to 44 s each on one H200.", "search for the weakest cut with the learned potentials PET-MAD-XS and PET-MAD, 2 runs (84 atoms): 137 to 183 s each on 16 vCPUs (AMD EPYC, Intel Xeon).", "r²SCAN relaxation of one of the parted halves, in our DFT code, 12 runs (41 to 43 atoms): 9 to 12 s each on one H200.", "PBEsol relaxation of a bulk crystal, in our DFT code (1 atoms): 5 s on 8 vCPUs (AMD EPYC).", "PBEsol single point, in our DFT code, 3 runs (42 to 84 atoms): 14 to 22 s each on one H200.", "RPBE relaxation of a bulk crystal, in our DFT code (1 atoms): 5 s on 8 vCPUs (AMD EPYC).", "RPBE single point, in our DFT code (42 atoms): 21 s on one H100.", "RPBE single point, in our DFT code, 2 runs (42 to 84 atoms): 17 to 26 s each on one H200.", "r²SCAN transmission in our DFT code, 3 runs (164 atoms): 72 to 78 s each on one H200.", "PBEsol transmission in our DFT code (164 atoms): 74 s on one H200.", "LAK transmission in our DFT code (164 atoms): 85 s on one H200."]}